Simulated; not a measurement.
{"formula": "Rb2KInF6", "space_group": "Fm-3m", "property": "elastic stiffness", "method": {"name": "r²SCAN, from the stresses under strains of about 1% with the atoms relaxed, at 0 K", "program": "dft", "known_error": "In our tests of r²SCAN on semiconductors and insulators without moments, the bulk modulus was typically 6% from the measured one (167 crystals), and the shear modulus 4%, mostly too high (57)."}, "notes": ["The constants are the independent ones, in Voigt's notation.", "The first three moduli are a polycrystal's, as Hill's means of Reuss's and Voigt's bounds, and they give the sound speeds and the Debye temperature. The hydrostatic bulk modulus is a single crystal's, in the limit of zero pressure. The minimum conductivity is Cahill's estimate of what vibrations alone would carry in the same solid fully disordered, at high temperature, and isn't the crystal's.", "An elastically stable crystal can still have unstable vibrations.", "The remaining notes are on the crystal's structure and ground state.", "A real form can lie above another if it is made at high pressure or temperature. DFT can also misrank two forms, as r²SCAN puts rutile above anatase, and hcp Co above bcc.", "The gap of a halide in r²SCAN is typically 25 to 35% too narrow, by our tests."], "caution": "Some of these results are doubtful; see the notes after them.", "values": {"bulk_modulus_GPa": 38.5, "shear_modulus_GPa": 14.0, "young_modulus_GPa": 37.5, "poisson_ratio": 0.34, "elastically_stable": true, "elastic_constants_GPa": {"C11": 87.2, "C12": 14.1, "C44": 6.4}, "density_g_per_cm3": 3.84, "hydrostatic_bulk_modulus_GPa": 38.5, "bulk_modulus_bounds_GPa": [38.5, 38.5], "shear_modulus_bounds_GPa": [9.6, 18.5], "universal_anisotropy_index": 4.6, "bulk_over_shear_modulus": 2.74, "young_moduli_along_x_y_z_GPa": [83.3, 83.3, 83.3], "linear_compressibilities_along_x_y_z_per_TPa": [8.67, 8.67, 8.67], "longitudinal_sound_speed_km_per_s": 3.86, "transverse_sound_speed_km_per_s": 1.91, "mean_sound_speed_km_per_s": 2.15, "debye_temperature_K": 239, "minimum_lattice_thermal_conductivity_W_per_m_K": 0.6}, "structure": {"cell": {"a": 9.121}, "sites": [["Rb", "8c", 0.25, 0.25, 0.25], ["K", "4a", 0, 0, 0], ["In", "4b", 0.5, 0.5, 0.5], ["F", "24e", 0.2729, 0, 0]], "relaxed_in": "r²SCAN", "starting_structure": "a measured one from the Crystallography Open Database"}, "ground_state": {"method": "r²SCAN", "program": "dft", "energy_above_hull_meV_per_atom": 15, "magnetic_order": "none"}, "notes_on_the_results": {"notes": ["The crystal is so anisotropic that its polycrystal's shear modulus, and what follows from that, is only a rough guide.", "The remaining notes are on the crystal's structure and ground state.", "The crystal lies 15 meV per atom above another structure of this formula, a measured one (COD 1529484) in space group P2_1/c."]}, "run_times": {"this_property": ["r²SCAN relaxation in a fixed cell for the elastic constants (10 atoms, 5×5×5 k-mesh, 5 steps): 12 s on 16 vCPUs (Intel Xeon).", "r²SCAN relaxation in a fixed cell for the elastic constants, 2 runs (10 atoms, 5×5×5 k-mesh): 12 s (2 steps) and 22 s (5 steps) on 4 vCPUs (Intel Xeon).", "Together these used 5.5 vCPU-minutes."]}}